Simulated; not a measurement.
{"formula": "Na2TiSi4O11·2H2O", "space_group": "P2_1/c", "property": "relaxed structure and formation energy", "method": {"name": "r²SCAN", "program": "dft", "known_error": "On oxides and halides in our tests, it missed measured formation enthalpies by 0.07 eV per atom and volumes by 1% on average. Its competing phases and elements may have used any of our builds. Put on one zero, their energies agreed within 0.13 meV per atom in nine of ten, but about one magnetic run in fifty ended in another state."}, "notes": ["The hull is built from a list of measured and predicted phases of these elements, in the same method. Most of those were relaxed by a learned potential and then loosely by DFT, which in a few left the potential's cell as it was.", "In our tests the cohesive energies of 22 transition metals missed by 0.4 eV per atom on average, and a compound carries its elements' errors in proportion.", "A label such as H1 counts that element's sites, in the structure's order.", "In a wide-gap oxide of Ti, V, Nb, Ta, Mo or W, the gap in r²SCAN is typically 0 to 15% below the measured edge of absorption, by our tests."], "values": {"formation_energy_eV_per_atom": -2.475, "energy_above_hull_meV_per_atom": 0, "cohesive_energy_eV_per_atom": 5.47, "band_gap_eV": 3.88, "gap_is_direct": true, "least_direct_gap_eV": 3.88, "density_g_per_cm3": 2.61, "volume_Å3_per_atom": 11.09, "magnetic_order": "none", "dimensions_of_bonding": 3, "is_polar": false, "nearest_neighbours_Å": {"H–O": 0.97, "Si–O": 1.6, "Ti–O": 1.93, "Na–O": 2.29}, "neighbours": {"Na": "7 O (6 at 2.29 to 2.52 and 1 at 3.00 Å) [1 more O at 3.53 Å]", "Ti": "6 O (2 at 1.93, 2 at 1.97 and 2 at 1.99 Å) [TiO₆ octahedron]", "H1 and H2": "1 O at 0.97 Å, facing 1 O at 1.77 to 1.78 Å (O–H···O 148 to 166°)", "Si1 and Si2": "4 O at 1.60 to 1.65 Å [SiO₄ tetrahedron, angles 103 to 115°]", "O1": "2 Si at 1.62 Å (180° apart)", "O2": "1 Si at 1.61 Å, 1 Ti at 1.99 Å (Si–O–Ti 139°) and 2 Na at 2.35 and 3.00 Å", "O3 and O4": "1 Si at 1.60 Å, 1 Ti at 1.93 to 1.97 Å (Si–O–Ti 132 to 147°) and 1 Na at 2.37 to 2.38 Å", "O5": "2 Si at 1.63 and 1.65 Å (142° apart) and 1 Na at 2.43 Å", "O6": "2 Si at 1.64 and 1.65 Å (127° apart)", "O7": "2 H at 0.97 Å (108° apart) and 2 Na at 2.29 and 2.52 Å (Na–O–Na 106°)"}, "shortest_distances_of_other_pairs_Å": {"Si–Si": 2.95, "Na–Si": 3.06, "Ti–Si": 3.27, "Na–Ti": 3.27, "Na–Na": 3.84}, "lowest_mixture_of_other_formulas": [{"formula": "NaSi2O4(OH)·H2O", "space_group": "Fdd2", "share_of_atoms": 0.5, "formation_energy_eV_per_atom": -2.179, "structure_is_from": "the Materials Project"}, {"formula": "Na2Ti2Si2O9", "space_group": "Pbcn", "share_of_atoms": 0.312, "formation_energy_eV_per_atom": -3.009, "structure_is_from": "the Materials Project"}, {"formula": "SiO2", "space_group": "P3_221", "share_of_atoms": 0.125, "formation_energy_eV_per_atom": -3.021, "structure_is_from": "the Materials Project"}, {"formula": "H2O", "space_group": "Cmc2_1", "share_of_atoms": 0.062, "formation_energy_eV_per_atom": -1.045, "structure_is_from": "the Materials Project"}], "energy_above_that_mixture_meV_per_atom": -3}, "measured": ["Measured at an unlisted temperature: a = 8.956 Å, b = 8.727 Å, c = 7.387 Å and β = 112.74° (Merlino et al., American Mineralogist 79, 1185, 1994; COD 9001637). The relaxed volume is the same. In the measured cell, the relaxed fractional coordinates put every atom but H within 0.17 Å of its measured place, and every H within 0.42 Å. A measured place of H is often rough, above all where it was found with X-rays, which hardly see H and put it too near the atom that it is bonded to.", "Measured: volume 11.09 Å³/atom (diffraction)."], "structure": {"cell": {"a": 8.987, "b": 8.716, "c": 7.386, "beta": 113.07}, "sites": [["Na", "4e", 0.1956, 0.1904, 0.7138], ["Ti", "2a", 0, 0, 0], ["H", "4e", 0.3352, 0.1141, 0.1013], ["H", "4e", 0.4808, 0.2077, 0.0894], ["Si", "4e", 0.1604, 0.659, 0.1991], ["Si", "4e", 0.3144, 0.5582, 0.909], ["O", "2d", 0.5, 0, 0.5], ["O", "4e", 0.0226, 0.7224, 0.567], ["O", "4e", 0.1021, 0.5352, 0.318], ["O", "4e", 0.2106, 0.0383, 0.2159], ["O", "4e", 0.2368, 0.5504, 0.0742], ["O", "4e", 0.3143, 0.7396, 0.8501], ["O", "4e", 0.3636, 0.2021, 0.0399]], "relaxed_in": "r²SCAN", "before_relaxation": {"source": "a measured one from the Crystallography Open Database", "space_group": "P2_1/c", "cell": {"a": 8.956, "b": 8.727, "c": 7.387, "beta": 112.74}, "sites": [["Na", "4e", 0.1928, 0.1912, 0.7136], ["Ti", "2a", 0, 0, 0], ["H", "4e", 0.33, 0.105, 0.093], ["H", "4e", 0.488, 0.167, 0.066], ["Si", "4e", 0.1598, 0.6599, 0.1981], ["Si", "4e", 0.3138, 0.5577, 0.9067], ["O", "2d", 0.5, 0, 0.5], ["O", "4e", 0.0207, 0.7219, 0.5677], ["O", "4e", 0.1032, 0.5379, 0.3202], ["O", "4e", 0.2091, 0.0387, 0.2153], ["O", "4e", 0.2347, 0.5519, 0.0704], ["O", "4e", 0.3136, 0.7379, 0.8462], ["O", "4e", 0.3696, 0.1888, 0.0286]]}}, "notes_on_the_results": {"notes": ["DFT reaches this structure both by itself and after a learned potential has taken the relaxation's first steps. No distortion of lower symmetry was looked for, except any that an order of spins or orbitals brings, so the crystal may be unstable against one.", "Through its 7 O, Na shares edges with 2 Na, 2 Ti and 1 Si, and corners with 4 Si. Through its 6 O, Ti shares edges with 4 Na, and corners with 6 Si. Through its 4 O, Si1 shares an edge with 1 Na, and corners with 2 Na, 2 Ti and 2 Si (Si–O–Si 127 to 142°). Through its 4 O, Si2 shares corners with 2 Na, 1 Ti and 3 Si (Si–O–Si 127 to 180°).", "The formation energy is relative to bcc Na, ω-Ti (lower in r²SCAN than its usual form), H₂ molecules, diamond Si and O₂ molecules.", "Another structure of this formula, a measured one (COD 2215786) in space group P42_12, lies 11 meV per atom above the crystal.", "The relaxed crystal is itself among the listed phases, one from the Materials Project, and the Materials Project or the COD lists a sample in its space group.", "No moments survive from a start with parallel spins.", "The band gap is direct, at the zone-boundary point k = (0, 0.5, 0.5). The valence bands are as high at the zone-boundary point k = (0, 0, 0.5), to within 0.01 eV. The conduction bands are as low at the zone-boundary point k = (0.5, 0.5, −0.5), to within 0.01 eV. Here k is in the reciprocal axes of the conventional cell."]}, "run_times": {"relaxation_and_ground_state": ["The learned potential PET-MAD, first guess at the structure, which DFT may not use (48 atoms): 21 s on 4 vCPUs (Intel Xeon).", "r²SCAN single point, 3 runs (48 atoms): from 20 s (20 k-points, spin-polarised) to 21 s (72 k-points) on 16 vCPUs (Intel Xeon), summing to 61 s.", "r²SCAN relaxation, 2 runs (48 atoms): 25 s (20 k-points, 6 steps) and 28 s (16 k-points, 7 steps) on 16 vCPUs (Intel Xeon).", "r²SCAN single point with band energies, 2 runs (48 atoms, 20 k-points): 31 s (bands at 55 k-points) and 35 s (bands at 60 k-points) on 16 vCPUs (Intel Xeon).", "Together these used 49 vCPU-minutes."]}}